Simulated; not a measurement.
{"formula": "Ca2MgSbAs", "space_group": "Cmc2_1", "property": "lattice thermal conductivity", "of": {"temperature_K": 600}, "method": {"name": "the phonons' Boltzmann equation with three-phonon, four-phonon and isotope scattering, and wave-like tunnelling between branches, on forces from r²SCAN+rVV10", "program": "The DFT code, phono3py 4.13 and FourPhonon 1.3, with our own scripts for the force constants", "known_error": "In our test of r²SCAN near 300 K on 44 crystals that are bonded in three dimensions, it lay typically 13% above single crystals' measured values and 50% above polycrystals', and one in ten was off by a factor of 2."}, "notes": ["The crystal is taken as perfectly ordered, and any mixing of its elements on one kind of site, as in a solid solution, would usually lower the conductivity, and greatly if their masses differ widely.", "The conductivity is a mean over directions, for the perfect lattice as it is at 0 K, whether or not that survives to this temperature.", "The force constants were fitted to the forces in 142 randomly displaced supercells, with Born charges found by perturbation theory with r²SCAN.", "The strongest bonds set the cubic forces' share, which says little of a loosely held atom.", "The carriers' medians are weighted by the heat that each mode carries, and that of the free path needn't be the product of the other two. These medians follow whichever modes still carry the heat, so more scattering can raise them.", "Branches are counted from the lowest at each wavevector.", "The phonons' mesh has 810 wavevectors, and a listed mode's share of the heat is that of all its equivalent wavevectors together. The modes nearest Γ also stand for the longer waves that the mesh misses, so their shares, and those of the lowest frequencies, depend on the mesh.", "Tunnelling between branches is in the conductivity, and is left out of the shares of the heat and of the medians.", "An element's sites are numbered in the order in which the structure lists them.", "Wavevectors q are in the reciprocal axes of the conventional cell. After ≡ comes the shortest equivalent one.", "The values leave out spin–orbit coupling.", "The remaining notes are on the crystal's structure and ground state.", "The gap in r²SCAN+rVV10 is typically 20 to 30% too narrow, by our tests.", "With spin–orbit coupling a gap in r²SCAN+rVV10 is usually too narrow, so it needn't be nearer the real one than the gap without."], "structure": {"cell": {"a": 4.403, "b": 16.458, "c": 7.62}, "sites": [["Ca", "4a", 0, 0.0389, 0], ["Ca", "4a", 0, 0.2107, 0.368], ["Mg", "4a", 0, 0.4003, 0.1655], ["Sb", "4a", 0, 0.4319, 0.7937], ["As", "4a", 0, 0.1758, 0.7544]], "relaxed_in": "r²SCAN+rVV10", "starting_structure": "a calculated one from the Open Quantum Materials Database"}, "values": {"conductivity_W_per_m_K": 1.5, "conductivity_by_axis_W_per_m_K": {"a": 2.0, "b": 1.2, "c": 1.4}, "isotopically_pure_conductivity_W_per_m_K": 1.5, "conductivity_in_100_nm_grains_W_per_m_K": 1.2, "conductivity_by_axis_within_one_100_nm_grain_W_per_m_K": {"a": 1.6, "b": 0.96, "c": 1.1}, "frequency_below_which_heat_is_carried_in_100_nm_grains_cm-1": {"50%": 56, "90%": 126}, "percent_of_heat_by_the_lowest_three_branches_in_100_nm_grains": 66, "lattice_thermal_diffusivity_mm2_per_s": 1.0, "isochoric_heat_capacity_MJ_per_m3_K": 1.48, "heat_carriers": {"median_free_path_nm": 15, "median_speed_km_per_s": 2.3, "median_lifetime_ps": 5.6, "percent_of_heat_capacity_that_carries_half_the_heat": 1.0}, "frequency_below_which_heat_is_carried_cm-1": {"50%": 46, "90%": 114}, "percent_of_heat_by_frequency_cm-1": {"0 to 20": 9, "20 to 40": 32, "40 to 60": 22, "60 to 80": 13, "80 to 100": 8, "100 to 120": 6, "120 to 140": 3, "140 to 160": 2, "over 160": 3}, "percent_of_heat_by_branch": {"1": 25, "2": 21, "3": 27, "4": 5, "5": 4, "6": 3, "7 to 30": 16}, "modes_that_carry_the_most_heat": [{"branch": 3, "at": "q = (0, 0, 1/9)", "equivalent_wavevectors": 2, "frequency_cm-1": 20, "speed_km_per_s": 4.0, "lifetime_ps": 48, "percent_of_heat": 3.2}, {"branch": 3, "at": "q = (1/15, 0, 0)", "equivalent_wavevectors": 2, "frequency_cm-1": 26, "speed_km_per_s": 5.0, "lifetime_ps": 28, "percent_of_heat": 3.0}, {"branch": 3, "at": "q = (0, 1/3, 1/9)", "equivalent_wavevectors": 4, "frequency_cm-1": 36, "speed_km_per_s": 4.0, "lifetime_ps": 18, "percent_of_heat": 2.7}, {"branch": 3, "at": "q = (0, 1/3, 0)", "equivalent_wavevectors": 2, "frequency_cm-1": 30, "speed_km_per_s": 4.3, "lifetime_ps": 22, "percent_of_heat": 2.6}, {"branch": 1, "at": "q = (1/15, 0, 1/9)", "equivalent_wavevectors": 4, "frequency_cm-1": 18, "speed_km_per_s": 2.4, "lifetime_ps": 53, "percent_of_heat": 2.4}, {"branch": 2, "at": "q = (1/15, 1/3, 1/9)", "equivalent_wavevectors": 8, "frequency_cm-1": 27, "speed_km_per_s": 2.6, "lifetime_ps": 18, "percent_of_heat": 2.0}, {"branch": 3, "at": "q = (1/15, 0, 1/9)", "equivalent_wavevectors": 4, "frequency_cm-1": 35, "speed_km_per_s": 5.0, "lifetime_ps": 10, "percent_of_heat": 1.9}, {"branch": 1, "at": "q = (0, 1/3, 0)", "equivalent_wavevectors": 2, "frequency_cm-1": 16, "speed_km_per_s": 2.4, "lifetime_ps": 50, "percent_of_heat": 1.8}], "heat_capacity_weighted_anharmonic_linewidth_percent_of_frequency": 2.9, "cubic_forces_at_classical_thermal_displacements_percent_of_harmonic": 26, "four_phonon_percent_of_heat_carrying_phonons_scattering": 8, "tunnelling_percent_of_conductivity": 10}, "ground_state": {"method": "r²SCAN+rVV10", "program": "dft", "energy_above_hull_meV_per_atom": 11, "magnetic_order": "none"}, "notes_on_the_results": {"notes": ["The conductivity would be 9% higher without four-phonon scattering, and 1% lower in the relaxation-time approximation.", "Our own correction for the longest sound waves, which phono3py's mesh samples poorly, gives 11% of the conductivity.", "The grains' walls are taken to scatter every phonon. The conductivity in grains includes 0.16 W/(m K) of tunnelling, which was calculated again with the walls' scattering added to the modes' widths. The values by axis within one grain include tunnelling.", "Tunnelling isn't calculated again for the mean values without four-phonon scattering and with one isotope of each element, but is held at 0.16 W/(m K).", "By the fitted force constants, the lowest optical mode at Γ is 65 cm⁻¹, moving the atoms mostly along b, with 53% of its kinetic energy on Sb, 23% on As and 20% on Ca (13% on Ca2); and the lowest mode of the waves that double the cell, at the zone-boundary point q = (1, 0, 0) ≡ (0, 1, 0), is 40 cm⁻¹, moving the atoms mostly along c, with 58% of its kinetic energy on Sb, 21% on Ca (17% on Ca1) and 13% on As. Under 40 cm⁻¹ the fit can be off by tens of cm⁻¹, and can hide a weak instability. A mode can be low because its atoms are heavy, so these shares needn't show which atom is held most loosely.", "A separate calculation of its harmonic spectrum, by frozen waves, found no imaginary mode at its own wavevectors."]}, "run_times": {"this_property": ["Drawing of randomly displaced supercells: 1 s on 4 vCPUs (AMD EPYC).", "r²SCAN+rVV10 single point, 146 runs: from 7 s (30 atoms, 2×2×2 k-mesh) to 31 s (50 atoms, 18 k-points) on 16 vCPUs, summing to 31 min.", "r²SCAN DFPT permittivity and Born charges with their ground state (10 atoms, 48 k-points, 162-point k-mesh for the density and further k-points of its own for the field's response): 82 s on 16 vCPUs (AMD EPYC).", "phono3py and FourPhonon, phonon Boltzmann transport with three-phonon scattering and randomly sampled four-phonon processes, after a fit of force constants to given forces (10 atoms, 810 three-phonon q-points): 2.7 min on 16 vCPUs (AMD EPYC).", "Together these used 9.5 vCPU-hours."]}}